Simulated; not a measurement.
{"formula": "Ba2Pt6SnP", "space_group": "C2/m", "property": "orbital make-up of the electronic states", "method": {"name": "r²SCAN, with Löwdin's projections of the states", "program": "our DFT code", "known_error": "In our tests on 61 crystals, our DFT code and VASP agreed within 0.05 eV on a centre and 1 point on a share nine times in ten, but another choice of orbitals often changes a share by 10 to 60% of itself, and typically moves a centre by 0.1 eV, or by 0.3 for an early metal's d and 0.7 for a metal's p."}, "notes": ["Our DFT code projects the states on free atoms' orbitals, made orthogonal by Löwdin's method, and our own script averages over energy, so counts and shares are approximate.", "A shell's centre is the mean energy of the middle 80% of its filled states, over all its element's atoms, and its marks are the means around their 10% and 90% points. Its count includes its share of the bonds, so a formally empty shell has one too.", "Energies are from the Fermi level, and states are counted down to −12 eV, or −17 for Ba 5p, Sn 5s, Sn 5p and P 3p. A shell may have gaps between its marks, so its centre is a mean and needn't be a level. Weight in a distant band can pull a mark far out, and the centre too.", "Densities of states are of both spins, and are converged to about 5%, except beside narrow peaks and in dips. Those at the Fermi level are averaged over about 0.1 eV, so beside a steep edge they take in its tail.", "The rest of the states lies in shells that aren't named, such as most elements' outer s, or in no orbital, as between the atoms. Most metals' empty p shells aren't projected on, so their neighbours' counts and shares take in part of that weight.", "The empty d shell of Ba is projected on for the shares, and not for the counts.", "The d shell of Ba is wide enough to take in part of the neighbours' states, so its weight at the Fermi level can be too high.", "These states are calculated without spin–orbit coupling, which would split Ba 5p, Pt 5d and Sn 5p."], "values": {"filled_shells": {"Ba 5p": {"electrons_per_atom": 6.0, "centre_eV": -13.46, "lower_mark_eV": -13.7, "upper_mark_eV": -12.8}, "Pt 5d": {"electrons_per_atom": 9.1, "centre_eV": -3.21, "lower_mark_eV": -5.3, "upper_mark_eV": -1.5}, "Sn 5s": {"electrons_per_atom": 1.4, "centre_eV": -8.57, "lower_mark_eV": -9.6, "upper_mark_eV": -4.3}, "Sn 5p": {"electrons_per_atom": 3.0, "centre_eV": -3.67, "lower_mark_eV": -6.8, "upper_mark_eV": -0.9}, "P 3p": {"electrons_per_atom": 3.6, "centre_eV": -5.38, "lower_mark_eV": -8.0, "upper_mark_eV": -1.3}}, "states_at_the_fermi_level_per_eV_per_atom": 0.32, "mean_states_per_eV_per_atom_in_ranges_from_the_fermi_level": {"−1.5 to 0 eV": 0.45, "−0.3 to 0 eV": 0.32, "0 to 0.3 eV": 0.35, "0 to 1.5 eV": 0.41}, "shares_at_the_fermi_level_percent": {"Pt 5d": 43, "Sn 5p": 14, "Ba 5d": 13, "P 3p": 7, "Sn 5s": 1, "the rest": 23}, "states_at_the_fermi_level_per_eV_per_atom_of_its_element": {"Ba 5d": 0.2, "Pt 5d": 0.23, "Sn 5s": 0.027, "Sn 5p": 0.44, "P 3p": 0.23}}, "structure": {"cell": {"a": 11.906, "b": 5.785, "c": 7.999, "beta": 126.23}, "sites": [["Ba", "4i", 0.2597, 0, 0.8236], ["Pt", "4i", 0.255, 0, 0.3587], ["Pt", "8j", 0.0414, 0.2459, 0.3141], ["Sn", "2a", 0, 0, 0], ["P", "2d", 0, 0.5, 0.5]], "relaxed_in": "r²SCAN", "starting_structure": "a calculated one from the Alexandria database"}, "ground_state": {"method": "r²SCAN", "program": "our DFT code", "energy_above_hull_meV_per_atom": 47, "magnetic_order": "none"}, "notes_on_the_results": {"notes": ["Within 1.5 eV of the Fermi level the density of states, per eV and atom and averaged over about 0.1 eV, is highest (1.30) at the lower end of that range. Within 1.5 eV of the Fermi level it is lowest (0.22) at −0.90 eV."]}, "run_times": {"this_property": ["Our DFT code, r²SCAN single point with density of states, 2 runs (10 atoms, 7×7×7 k-mesh, 13×13×13 k-mesh for the density of states): 84 to 87 s each on 16 vCPUs (Intel Xeon).", "Of these, the runs added for the analysis of the shells (methods run: r²SCAN) used 22 vCPU-minutes.", "Of these, the runs added for the analysis of the Fermi level (methods run: r²SCAN) used 23 vCPU-minutes.", "A calculation may also rest on runs that weren't added for it."]}}